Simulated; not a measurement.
{"formula": "SrSbAs", "space_group": "Cmm2", "property": "relaxed structure and formation energy", "method": {"name": "r²SCAN+rVV10", "program": "dft"}, "notes": ["A learned potential took the relaxation's first steps, and DFT finished it. No distortion of lower symmetry was looked for, except any that an order of spins or orbitals brings, so the crystal may be unstable against one.", "The values with spin–orbit coupling rest on a further run, with no atom moved. All the others leave it out.", "The hull is built from a list of measured and predicted phases of these elements, in the same method. Most of those were relaxed by a learned potential and then loosely by DFT, which in a few left the potential's cell as it was.", "The states at the Fermi level are averaged over about 0.1 eV.", "A label such as Sb1 counts that element's sites, in the structure's order.", "The formation energy is relative to fcc Sr (ferromagnetic in r²SCAN+rVV10, unlike the real metal; the moments lower that metal by about 8 meV per Sr atom), rhombohedral Sb and grey As."], "structure": {"cell": {"a": 4.29, "b": 18.147, "c": 4.433}, "sites": [["Sr", "4e", 0, 0.1504, 0], ["Sb", "2a", 0, 0, 0.4959], ["Sb", "2b", 0, 0.5, 0.0546], ["As", "4e", 0, 0.2871, 0.4996]], "relaxed_in": "r²SCAN+rVV10", "before_relaxation": {"source": "a calculated one from the Alexandria database", "space_group": "Cmm2", "cell": {"a": 4.402, "b": 18.412, "c": 4.432}, "sites": [["Sr", "4e", 0, 0.151, 0], ["Sb", "2a", 0, 0, 0.4922], ["Sb", "2b", 0, 0.5, 0.0538], ["As", "4e", 0, 0.2851, 0.5]]}}, "values": {"formation_energy_eV_per_atom": -0.879, "energy_above_hull_meV_per_atom": 6, "cohesive_energy_eV_per_atom": 3.48, "band_gap_eV": 0.0, "states_at_fermi_level_per_eV_per_atom": 0.26, "unenhanced_sommerfeld_coefficient_mJ_per_K2_per_mol_of_atoms": 0.62, "density_g_per_cm3": 5.47, "volume_Å3_per_atom": 28.76, "magnetic_order": "none", "formation_energy_with_spin_orbit_eV_per_atom": -0.881, "band_gap_with_spin_orbit_eV": 0.0, "states_at_fermi_level_with_spin_orbit_per_eV_per_atom": 0.27, "dimensions_of_bonding": 3, "is_polar": true, "nearest_neighbours_Å": {"As–As": 2.53, "Sb–Sb": 2.9, "Sr–As": 3.29}, "neighbours": {"Sr": "6 As (4 at 3.29 and 2 at 3.33 Å) and 4 Sb (2 at 3.48, 1 at 3.50 and 1 at 3.53 Å)", "Sb1": "4 Sb (2 at 2.90 and 2 at 3.28 Å, the nearest two 95° apart) and 4 Sr (2 at 3.50 and 2 at 3.53 Å)", "Sb2": "4 Sb (2 at 2.90 and 2 at 3.28 Å, the nearest two 95° apart) and 4 Sr at 3.48 Å", "As": "2 As at 2.53 Å (116° apart) and 6 Sr (4 at 3.29 and 2 at 3.33 Å)"}, "lowest_mixture_of_other_formulas": [{"formula": "Sr3As4", "space_group": "Fdd2", "share_of_atoms": 0.583, "formation_energy_eV_per_atom": -1.163, "structure_is_from": "the Materials Project"}, {"formula": "SrSb2", "space_group": "P2_1/m", "share_of_atoms": 0.25, "formation_energy_eV_per_atom": -0.818, "structure_is_from": "the Materials Project"}, {"formula": "Sb", "share_of_atoms": 0.167}], "energy_above_that_mixture_meV_per_atom": 4}, "notes_on_the_results": {"notes": ["Through its 6 As, Sr shares faces with 4 Sr, edges with 6 Sr, and corners with 4 Sr (Sr–As–Sr 140°). That count leaves out Sb.", "The crystal lies 6 meV per atom above another structure of this formula, one from Alexandria in space group P2_1/m. That structure has a formation energy of −0.886 eV per atom and 28.7 Å³ per atom, and is listed with 6 atoms in its primitive cell. On its own mesh of k-points, that structure's gap is zero in r²SCAN+rVV10.", "No moments survive from a start with parallel spins.", "Its electrons could fill whole bands, but these overlap the next by at least 1.11 eV."], "on_the_method": {"known_error": "On compounds with a large volume per atom in our tests, it missed measured formation enthalpies by 0.06 eV per atom and volumes by 1.7% on average. Its competing phases and elements may have used any of our builds. Put on one zero, their energies agreed within 0.13 meV per atom in nine of ten, but about one magnetic run in fifty ended in another state."}}, "run_times": {"relaxation_and_ground_state": ["The learned potential PET-MAD, first guess at the structure, which DFT may not use (6 atoms): 9 s on 4 vCPUs (AMD EPYC).", "r²SCAN+rVV10 single point, 4 runs (6 atoms): from 13 s (48 k-points, spin-polarised) to 45 s (216 k-points, spin-polarised, light settings) on 4 vCPUs (Intel Xeon), summing to 1.9 min.", "r²SCAN+rVV10 relaxation, 2 runs (6 atoms): 17 s (200 k-points, 8 steps) and 26 s (540 k-points, 7 steps) on 16 vCPUs (Intel Xeon).", "r²SCAN+rVV10 single point with band energies (6 atoms, 270 k-points, bands at 238 k-points): 13 s on 16 vCPUs (Intel Xeon).", "r²SCAN+rVV10 single point with density of states (6 atoms, 100 k-points, 800-point k-mesh for the density of states): 40 s on 4 vCPUs (Intel Xeon).", "r²SCAN+rVV10+SOC single point with density of states (6 atoms, 100 k-points, 800-point k-mesh for the density of states): 37 s on 16 vCPUs (AMD EPYC).", "Together these used 36 vCPU-minutes."]}}